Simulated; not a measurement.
{"formula": "Sr2CaZn3", "space_group": "P4/mmm", "property": "electric field gradients and quadrupole couplings", "method": {"name": "r²SCAN", "program": "dft", "known_error": "In our tests on 74 crystals, 83 quadrupole couplings of various elements lay typically 10% from the measured ones, and within 25% four times in five, though small ones can be far off."}, "notes": ["The gradients are for atoms at rest. Vzz is the tensor's principal value of largest size. A coupling is the size of eQVzz/h, for the isotope's tabulated quadrupole moment Q (Stone, IAEA, INDC(NDS)-0833, 2021). A site's number counts its element's sites in the structure's order."], "caution": "Some of these results are doubtful; see the notes after them.", "structure": {"cell": {"a": 3.817, "c": 11.385}, "sites": [["Sr", "2g", 0, 0, 0.3266], ["Ca", "1a", 0, 0, 0], ["Zn", "1d", 0.5, 0.5, 0.5], ["Zn", "2h", 0.5, 0.5, 0.1453]], "relaxed_in": "r²SCAN", "starting_structure": "a calculated one from the Alexandria database"}, "values": {"sites": {"Sr": {"Vzz_1e21_V_per_m2": -0.93, "asymmetry": 0.0, "isotope": "87Sr", "quadrupole_coupling_size_MHz": 6.84, "highest_NQR_line_MHz": 1.14}, "Ca": {"Vzz_1e21_V_per_m2": 1.1, "asymmetry": 0.0, "isotope": "43Ca", "quadrupole_coupling_size_MHz": 1.09, "highest_NQR_line_MHz": 0.233}, "Zn1": {"Vzz_1e21_V_per_m2": 0.32, "asymmetry": 0.0, "Vzz_axis": "along c", "isotope": "67Zn", "quadrupole_coupling_size_MHz": 0.938, "highest_NQR_line_MHz": 0.281}, "Zn2": {"Vzz_1e21_V_per_m2": -0.56, "asymmetry": 0.0, "Vzz_axis": "along c (towards a neighbouring Zn)", "isotope": "67Zn", "quadrupole_coupling_size_MHz": 1.64, "highest_NQR_line_MHz": 0.492}}}, "ground_state": {"method": "r²SCAN", "program": "dft", "energy_above_hull_meV_per_atom": 47, "magnetic_order": "none"}, "notes_on_the_results": {"notes": ["At Zn1, a coarser mesh of k-points changes the gradient by 24%.", "At Sr and Ca, a coarser mesh of k-points may change the gradient by up to a quarter, or by 0.04 × 10²¹ V/m² where it is small."]}, "run_times": {"this_property": ["r²SCAN single point with electric field gradients (6 atoms, 2,250 k-points): 10 s on 16 vCPUs (AMD EPYC).", "r²SCAN single point with electric field gradients (6 atoms, 1,152 k-points): 21 s on 4 vCPUs (AMD EPYC).", "Together these used 4.1 vCPU-minutes."]}}